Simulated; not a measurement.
{"formula": "InSn3", "space_group": "P-6m2", "property": "electric field gradients and quadrupole couplings", "method": {"name": "r²SCAN", "program": "dft", "known_error": "In our tests on 74 crystals, 83 quadrupole couplings of various elements lay typically 10% from the measured ones, and within 25% four times in five, though small ones can be far off."}, "notes": ["Spin–orbit coupling is left out, which can move the gradients at and beside In and Sn. In our tests it moved some heavy elements' by next to nothing, and Bi's in Bi₂Se₃ by over half.", "The remaining notes are on the crystal's structure and ground state.", "r²SCAN puts grey tin, the reference for Sn, about 0.1 eV per atom too far below white tin, the metal (against the real difference in Mehl et al., arXiv:2010.07168). So a metal's formation energy can be about 0.1 eV too high for each Sn atom, as our fit to measured intermetallics also finds, with a wide scatter. That changes its energy above the hull only where elemental Sn is a competing phase."], "caution": "Some of these results are doubtful; see the notes after them.", "values": {"sites": null}, "structure": {"cell": {"a": 3.335, "c": 11.138}, "sites": [["In", "1a", 0, 0, 0], ["Sn", "1b", 0, 0, 0.5], ["Sn", "2h", "1/3", "2/3", 0.25]], "relaxed_in": "r²SCAN", "starting_structure": "a calculated one from the Alexandria database"}, "ground_state": {"method": "r²SCAN", "program": "dft", "energy_above_hull_meV_per_atom": 186, "magnetic_order": "none"}, "notes_on_the_results": {"notes": ["The gradients are for atoms at rest. Vzz is the tensor's principal value of largest size, in 10²¹ V/m², and η its asymmetry. C_Q is the size of eQVzz/h, for ¹¹⁵In, which has spin 9/2 and Q = +772 mb (Stone, IAEA, INDC(NDS)-0833, 2021). A site's number counts its element's sites in the structure's order. None is given as a value, since a gradient at In didn't settle.", "The gradient at In didn't settle, since its Vzz of about +0.04 changes by 0.13 on a coarser mesh of k-points.", "Vzz at other sites: Sn1 −1.32, Sn2 −1.22. Vzz at Sn is unsure, since it changes much with the k-points.", "At another element's site that isn't called unsure, a coarser mesh of k-points may change the gradient by up to a quarter, or by 0.04 × 10²¹ V/m² where it is small.", "The remaining notes are on the crystal's structure and ground state.", "Another structure of this formula, one from the Materials Project in space group P6_3/mmc, lies 7 meV per atom below the crystal."]}, "run_times": {"this_property": ["r²SCAN single point with electric field gradients (4 atoms, 10,890 k-points): 19 s on 16 vCPUs (Intel Xeon).", "r²SCAN single point with electric field gradients (4 atoms, 4,608 k-points): 53 s on 4 vCPUs (Intel Xeon).", "Together these used 8.6 vCPU-minutes."]}}